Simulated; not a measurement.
{"formula": "Na3Cd2RuO6", "space_group": "C2/m", "property": "relaxed structure and formation energy", "method": {"name": "r²SCAN", "program": "dft", "known_error": "On oxides and halides in our tests, it missed measured formation enthalpies by 0.07 eV per atom and volumes by 1% on average. Its competing phases and elements may have used any of our builds. Put on one zero, their energies agreed within 0.13 meV per atom in nine of ten, but about one magnetic run in fifty ended in another state."}, "notes": ["A learned potential took the relaxation's first steps, and DFT finished it. No distortion of lower symmetry was looked for, except any that an order of spins or orbitals brings, so the crystal may be unstable against one.", "The hull is built from a list of measured and predicted phases of these elements, in the same method. Most of those were relaxed by a learned potential and then loosely by DFT, which in a few left the potential's cell as it was.", "In our tests the cohesive energies of 22 transition metals missed by 0.4 eV per atom on average, and a compound carries its elements' errors in proportion.", "A label such as Na1 counts that element's sites, in the structure's order.", "The formation energy is relative to bcc Na, hcp Cd, hcp Ru and O₂ molecules.", "Our list of phases has no other structure of this formula, so none was compared.", "Its gap is called direct or indirect in the zone of the magnetic cell, which is twice as large as the crystal's primitive cell and folds its bands.", "The calculation leaves out spin–orbit coupling, which is strong on Ru, and can change or remove the moments, and with them the order and any gap.", "r²SCAN can choose the wrong magnetic order, or give one to a crystal that really has none."], "caution": "Some of these results are doubtful; see the notes after them.", "structure": {"cell": {"a": 5.658, "b": 9.763, "c": 5.675, "beta": 109.98}, "sites": [["Na", "2a", 0, 0, 0], ["Na", "4g", 0, 0.3337, 0], ["Cd", "4h", 0, 0.1671, 0.5], ["Ru", "2d", 0, 0.5, 0.5], ["O", "4i", 0.2821, 0, 0.707], ["O", "8j", 0.2162, 0.3552, 0.7158]], "relaxed_in": "r²SCAN", "before_relaxation": {"source": "a calculated one, made by putting other elements into a structure from the Materials Project or the Crystallography Open Database and relaxing it with the learned potential PET-OMat", "space_group": "C2/m", "cell": {"a": 5.759, "b": 9.928, "c": 5.743, "beta": 110.21}, "sites": [["Na", "2a", 0, 0, 0], ["Na", "4g", 0, 0.3355, 0], ["Cd", "4h", 0, 0.1674, 0.5], ["Ru", "2d", 0, 0.5, 0.5], ["O", "4i", 0.2831, 0, 0.7057], ["O", "8j", 0.2144, 0.3563, 0.716]]}}, "values": {"formation_energy_eV_per_atom": -1.472, "energy_above_hull_meV_per_atom": 12, "cohesive_energy_eV_per_atom": 3.86, "band_gap_eV": 1.33, "gap_is_direct": false, "least_direct_gap_eV": 1.37, "density_g_per_cm3": 5.53, "volume_Å3_per_atom": 12.27, "magnetic_order": "antiferromagnetic", "kind_of_order_is_decided_in_this_method": true, "net_moment_μB_per_formula_unit": 0.0, "dimensions_of_bonding": 3, "is_polar": false, "nearest_neighbours_Å": {"Ru–O": 1.97, "Cd–O": 2.3, "Na–O": 2.33}, "neighbours": {"Na1": "6 O (4 at 2.33 and 2 at 2.67 Å) [NaO₆ octahedron, uneven bonds, angles 75 to 105°]", "Na2": "6 O (2 at 2.34, 2 at 2.35 and 2 at 2.61 Å) [NaO₆ octahedron, uneven bonds, angles 74 to 99°]", "Cd": "6 O (2 at 2.30, 2 at 2.31 and 2 at 2.34 Å) [CdO₆ octahedron, angles 74 to 98°]", "Ru": "6 O (2 at 1.97 and 4 at 1.99 Å) [RuO₆ octahedron]", "O1": "1 Ru at 1.97 Å, 2 Cd at 2.30 Å and 3 Na (2 at 2.35 and 1 at 2.67 Å)", "O2": "1 Ru at 1.99 Å, 2 Cd at 2.31 and 2.34 Å and 3 Na (1 at 2.33, 1 at 2.34 and 1 at 2.61 Å)"}, "shortest_distances_of_other_pairs_Å": {"Na–Na": 3.25, "Cd–Ru": 3.25, "Na–Cd": 3.25, "Na–Ru": 3.25, "Cd–Cd": 3.26}, "lowest_mixture_of_other_formulas": [{"formula": "Na3RuO4", "space_group": "C2/m", "share_of_atoms": 0.667, "formation_energy_eV_per_atom": -1.598, "structure_is_from": "the Materials Project"}, {"formula": "CdO", "space_group": "Fm-3m", "share_of_atoms": 0.333, "formation_energy_eV_per_atom": -1.257, "structure_is_from": "the Materials Project"}], "energy_above_that_mixture_meV_per_atom": 12}, "notes_on_the_results": {"notes": ["Through its 6 O, each Na shares edges with 6 Na, 4 Cd and 2 Ru, and corners with 4 Cd and 2 Ru. Through its 6 O, Cd shares edges with 6 Na, 3 Cd and 3 Ru, and corners with 6 Na. Through its 6 O, Ru shares edges with 6 Na and 6 Cd, and corners with 6 Na.", "A non-collinear magnetic order, of which none was calculated, is likely to be lower.", "Without a U, the gap in r²SCAN of a compound with moments on an open d shell can be several times too narrow."]}, "run_times": {"relaxation_and_ground_state": ["The learned potential PET-MAD, first guess at the structure, which DFT may not use (12 atoms): 11 s on 4 vCPUs (AMD EPYC).", "r²SCAN single point, 6 runs (12 atoms): from 13 s (5×5×5 k-mesh, light settings) to 25 s (120 k-points, spin-polarised, light settings) on 4 vCPUs (Intel Xeon), summing to 2.0 min.", "r²SCAN single point, 9 runs (spin-polarised): from 5 s (12 atoms, 180 k-points, light settings) to 32 s (24 atoms, 144 k-points) on 16 vCPUs, summing to 2.0 min.", "r²SCAN relaxation, 2 runs (spin-polarised): 12 s (12 atoms, 5×5×5 k-mesh, 7 steps) and 15 s (24 atoms, 32 k-points, 4 steps) on 16 vCPUs (Intel Xeon).", "r²SCAN single point with band energies, 2 runs (24 atoms, 144 k-points, spin-polarised): 35 s (bands at 73 k-points) and 41 s (bands at 156 k-points) on 16 vCPUs.", "Together these used 69 vCPU-minutes."]}}